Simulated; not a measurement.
{"formula": "C6H9NO6", "space_group": "Cc", "property": "relaxed structure and formation energy", "method": {"name": "r²SCAN+rVV10", "program": "dft", "known_error": "On molecular and organic crystals with hydrogen in our tests, none with a Hubbard U, it put 14 formation energies 0.1 eV per atom below their measured enthalpies, and made volumes 5% too small, on average. Its competing phases and elements may have used any of our builds. Put on one zero, their energies agreed within 0.13 meV per atom in nine of ten, but about one magnetic run in fifty ended in another state."}, "notes": ["The hull is built from a list of measured and predicted phases of these elements, in the same method. Most of those were relaxed by a learned potential and then loosely by DFT, which in a few left the potential's cell as it was.", "The formation energy leaves out zero-point energy, which matters with so much hydrogen, and in our tests those of compounds rich in N–H bonds lay 0.06 to 0.19 eV per atom below their measured enthalpies.", "The cohesive energy is relative to free atoms, and not to free molecules.", "An organic compound can lie far above the hull and still keep, since its bonds change only over high barriers.", "The groups are judged by their atoms' distances, and leave out bonds to metals.", "A label such as C1 counts that element's sites, in the structure's order.", "The formation energy is relative to graphite, H₂ molecules, O₂ molecules and N₂ molecules.", "Our list of phases has no other structure of this formula, so none was compared.", "In a crystal of molecules, the gap in r²SCAN+rVV10 was typically 35 to 45% narrower than by G₀W₀ in our tests."], "values": {"formation_energy_eV_per_atom": -0.669, "energy_above_hull_meV_per_atom": 154, "cohesive_energy_eV_per_atom": 4.72, "band_gap_eV": 5.34, "gap_is_direct": false, "least_direct_gap_eV": 5.37, "density_g_per_cm3": 1.75, "volume_Å3_per_atom": 8.25, "magnetic_order": "none", "covalent_groups_of_non_metals_per_formula_unit": {"C6H9NO6": 1}, "dimensions_of_bonding": 0, "is_polar": true, "nearest_neighbours_Å": {"H–N": 1.04, "H–O": 1.04, "C–H": 1.09, "C–O": 1.22}, "neighbours": {"C1, C4 and C6": "2 O at 1.22 to 1.31 Å (125 to 127° apart) and 1 C at 1.51 to 1.52 Å", "C2, C3 and C5": "2 H at 1.09 Å (109° apart), 1 N at 1.49 to 1.50 Å and 1 C at 1.51 to 1.52 Å (N–C–C 109 to 112°)", "H1, H2, H6, H7, H8 and H9": "1 C at 1.09 Å", "H3": "1 N at 1.04 Å, facing 1 O at 2.05 Å (N–H···O 110°)", "H4 and H5": "1 O at 1.04 to 1.06 Å, facing 1 O at 1.44 to 1.45 Å (O–H···O 167 to 176°)", "O1 and O2": "1 H at 1.04 to 1.06 Å and 1 C at 1.30 to 1.31 Å", "O3, O4, O5 and O6": "1 C at 1.22 to 1.26 Å", "N": "1 H at 1.04 Å and 3 C (2 at 1.49 and 1 at 1.50 Å)"}, "lowest_mixture_of_other_formulas": [{"formula": "NH4HCO3", "space_group": "Pccn", "share_of_atoms": 0.455, "formation_energy_eV_per_atom": -0.965, "structure_is_from": "the Materials Project"}, {"formula": "H2O", "space_group": "R-3", "share_of_atoms": 0.273, "formation_energy_eV_per_atom": -1.067, "structure_is_from": "the Materials Project"}, {"formula": "C", "share_of_atoms": 0.204}, {"formula": "CO2", "space_group": "Pa-3", "share_of_atoms": 0.068, "formation_energy_eV_per_atom": -1.384, "structure_is_from": "the Materials Project"}], "energy_above_that_mixture_meV_per_atom": 154}, "measured": ["Measured at 294 K: a = 7.961 Å, b = 18.560 Å, c = 6.501 Å and β = 127.47° (Skrzypczak-Jankun et al., Acta Crystallographica C, 1994; COD 2009839). The relaxed volume is 4.8% smaller. In the measured cell, the relaxed fractional coordinates put every atom but H within 0.11 Å of its measured place, and every H within 0.25 Å. A measured place of H is often rough, above all where it was found with X-rays, which hardly see H and put it too near the atom that it is bonded to.", "Measured: volume 8.66 Å³/atom (294 K, diffraction)."], "structure": {"cell": {"a": 7.758, "b": 18.551, "c": 6.379, "beta": 127.77}, "sites": [["C", "4a", 0, 0.051, 0], ["C", "4a", -0.0124, 0.3421, 0.1677], ["C", "4a", 0.1729, 0.3676, 0.9638], ["C", "4a", 0.2173, 0.2886, 0.9587], ["C", "4a", 0.375, 0.3807, 0.4514], ["C", "4a", 0.3792, 0.1102, 0.7496], ["H", "4a", 0.0164, 0.382, 0.7771], ["H", "4a", 0.0614, 0.2951, 0.2952], ["H", "4a", 0.1143, 0.4378, 0.1623], ["H", "4a", 0.2247, 0.2154, 0.7507], ["H", "4a", 0.2882, 0.0089, 0.2502], ["H", "4a", 0.3, 0.4012, 0.9887], ["H", "4a", 0.3463, 0.3779, 0.5987], ["H", "4a", 0.3666, 0.1756, 0.4642], ["H", "4a", 0.4637, 0.3329, 0.4671], ["O", "4a", 0.2023, 0.0563, 0.2118], ["O", "4a", 0.2118, 0.2721, 0.7554], ["O", "4a", 0.2307, 0.138, 0.7475], ["O", "4a", 0.2523, 0.2459, 0.1262], ["O", "4a", 0.4138, 0.4986, 0.8561], ["O", "4a", 0.4458, 0.0463, 0.8107], ["N", "4a", 0.1596, 0.3842, 0.1826]], "relaxed_in": "r²SCAN+rVV10", "before_relaxation": {"source": "a measured one from the Crystallography Open Database", "space_group": "Cc", "cell": {"a": 7.961, "b": 18.56, "c": 6.501, "beta": 127.47}, "sites": [["C", "4a", 0, 0.0502, 0], ["C", "4a", 0.0003, 0.343, 0.1803], ["C", "4a", 0.1809, 0.3672, 0.9779], ["C", "4a", 0.2263, 0.2883, 0.9753], ["C", "4a", 0.3776, 0.3819, 0.4559], ["C", "4a", 0.3925, 0.1089, 0.7571], ["H", "4a", 0.0522, 0.3771, 0.8281], ["H", "4a", 0.0662, 0.3006, 0.2931], ["H", "4a", 0.1252, 0.4336, 0.1681], ["H", "4a", 0.2322, 0.2264, 0.7761], ["H", "4a", 0.2652, 0.0125, 0.2281], ["H", "4a", 0.2852, 0.3976, 0.9951], ["H", "4a", 0.3512, 0.3799, 0.5851], ["H", "4a", 0.3942, 0.1744, 0.5001], ["H", "4a", 0.4552, 0.3383, 0.4771], ["O", "4a", 0.198, 0.0564, 0.204], ["O", "4a", 0.2253, 0.2722, 0.7781], ["O", "4a", 0.2542, 0.1375, 0.7644], ["O", "4a", 0.2575, 0.2456, 0.1368], ["O", "4a", 0.4166, 0.4979, 0.8618], ["O", "4a", 0.4484, 0.0441, 0.8027], ["N", "4a", 0.1675, 0.3849, 0.1926]]}}, "notes_on_the_results": {"notes": ["DFT reaches this structure both by itself and after a learned potential has taken the relaxation's first steps. No distortion of lower symmetry was looked for, except any that an order of spins or orbitals brings, so the crystal may be unstable against one.", "The strongest bonds, judged by their lengths, form separate C₆H₉O₆N groups, and the shortest contact between those is H–O at 1.44 Å. Between atoms other than H it is O–O at 2.48 Å.", "The relaxed crystal is itself among the listed phases, and the Materials Project or the COD lists a sample in its space group.", "No moments survive from a start with parallel spins.", "The band gap is indirect, from the zone-boundary point k = (0.5, 0.5, 0) to Γ. The least direct gap lies at Γ. Here k is in the reciprocal axes of the conventional cell."]}, "run_times": {"relaxation_and_ground_state": ["The learned potential PET-MAD, first guess at the structure, which DFT may not use (44 atoms): 33 s on 4 vCPUs (AMD EPYC).", "r²SCAN+rVV10 single point, 2 runs (44 atoms, 24 k-points, spin-polarised): 10 to 12 s each on 16 vCPUs (AMD EPYC).", "r²SCAN+rVV10 relaxation, 4 runs (44 atoms): from 15 s (20 k-points, 8 steps) to 25 s (24 k-points, 12 steps) on 16 vCPUs, summing to 80 s.", "r²SCAN+rVV10 single point with band energies, 2 runs (44 atoms, 32 k-points): 9 s (bands at 13 k-points) and 21 s (bands at 55 k-points) on 16 vCPUs (AMD EPYC).", "Together these used 37 vCPU-minutes."]}}